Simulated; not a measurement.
{"formula": "CaMg9Pt2", "space_group": "I4_1/amd", "property": "optical response and colour of a metal", "method": {"name": "r²SCAN", "program": "dft", "known_error": "In our tests on 21 metals, its reflectance near 633 nm missed the measured one by 4 percentage points in the median, but by 19 to 28 in copper, TiN and AuAl₂, and in an earlier test by 38 in VN."}, "notes": ["The spectrum is that of independent particles, without local fields or spin–orbit coupling. The free electrons' damping isn't calculated, but taken as 0.1 eV. The transitions between bands are smeared by 0.1 eV, and their lifetimes, which would smooth peaks and dips, are left out.", "A reflectance is a flat surface's at normal incidence, and the colour is that of its mirror reflection in daylight. They and ε are means over polarisations. The film is free-standing and has that mean ε, and the sunlight is AM1.5G. The sphere is far smaller than the wavelength, and a value for a range is a mean over photon energy.", "The lowest plasmon is taken as the first energy at which ε₁ rises through zero with an ε₂ under 2, or under 5 if that zero is sharp. The strongest peak of energy loss can lie far higher. Over 8 eV ε₁ often grazes zero, so the plasmon can be many eV wide, and another zero could have counted. Its energy hasn't been tested against measurement."], "values": {"unscreened_plasma_energy_of_free_electrons_eV": 3.74, "least_unscreened_plasma_energy_over_polarisations_eV": 3.48, "polarisation_of_plasmon_and_onset": "across c", "lowest_plasmon_eV": 10.93, "interband_onset_eV": null, "reflectance_percent": {"450 nm": 67, "550 nm": 75, "633 nm": 76, "650 nm": 76}, "permittivity_at_633_nm": {"ε1": -16, "ε2": 13}, "interband_ε2": {"0.5 eV": 119, "0.75 eV": 65, "1 eV": 45, "1.25 eV": 29, "1.5 eV": 20, "2 eV": 12, "3 eV": 6.1, "5 eV": 2.9}, "plasmonic_quality_−ε1/ε2_at_633_nm": 1.2, "colour_CIELAB": {"L*": 89, "a*": -1, "b*": 6, "C*": 6}, "sunlight_absorbed_by_an_opaque_piece_percent": 23, "daylight_through_a_10_nm_film_percent": 32, "width_of_hyperbolic_range_eV": 0.0, "absorption_of_a_small_sphere_in_water_um2_per_um3": {"400 to 700 nm": 22, "700 to 1350 nm": 3.0}, "mean_interband_ε2_from_800_to_2500_nm": 49}, "structure": {"origin_choice": 2, "cell": {"a": 11.663, "c": 7.55}, "sites": [["Ca", "4a", 0, 0.75, 0.125], ["Mg", "4b", 0, 0.25, 0.375], ["Mg", "32i", 0.1226, 0.0525, 0.1936], ["Pt", "8d", 0, 0, 0.5]], "relaxed_in": "r²SCAN", "starting_structure": "a calculated one from the Alexandria database"}, "ground_state": {"method": "r²SCAN", "program": "dft", "energy_above_hull_meV_per_atom": 61, "magnetic_order": "none"}, "notes_on_the_results": {"notes": ["The free electrons' plasma energy is 3.74 eV (3.9 across c and 3.5 along c). The plasmon is given for light polarised across c, where the crystal conducts best. With the transitions between bands, the lowest plasmon lies at 10.93 eV, where that polarisation's ε₁ rises through zero and ε₂, with the free electrons' part, is 0.68.", "For light polarised across c, the ε₂ of the transitions between bands is already over 1 at 0.3 eV, the lowest energy that is looked at, so no onset is given. A clear window, in which it stays under 1 just above the plasmon, is looked for only where the plasmon lies under 5 eV.", "At 633 nm, depending on the polarisation, it reflects 78% across c and 72% along c, a contrast of 5 points by the unrounded values.", "The absorption of a small sphere of it in water has no strong, clear peak between 0.5 and 5 eV, but rises to 178 μm² per μm³ by 5 eV. The sphere's plasmon needs ε₁ near −3.5 and a small ε₂."]}, "run_times": {"this_property": ["r²SCAN single point with independent-particle optics (24 atoms, 160 k-points, 80-point k-mesh for the optics, 314 bands, k·p interpolation between the k-points): 97 s on 16 vCPUs (AMD EPYC)."]}}